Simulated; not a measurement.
{"formula": "SrMgZn2F8", "space_group": "Cmmm", "property": "electric field gradients and quadrupole couplings", "method": {"name": "r²SCAN", "program": "dft", "known_error": "In our tests on 74 crystals, 83 quadrupole couplings of various elements lay typically 10% from the measured ones, and within 25% four times in five, though small ones can be far off."}, "notes": ["The gradients are for atoms at rest. Vzz is the tensor's principal value of largest size. A coupling is the size of eQVzz/h, for the isotope's tabulated quadrupole moment Q (Stone, IAEA, INDC(NDS)-0833, 2021). A site's number counts its element's sites in the structure's order.", "The remaining notes are on the crystal's structure and ground state.", "The gap of a halide in r²SCAN is typically 25 to 35% too narrow, by our tests."], "caution": "Some of these results are doubtful; see the notes after them.", "values": {"sites": {"Sr": {"Vzz_1e21_V_per_m2": 8.23, "asymmetry": 0.24, "isotope": "87Sr", "quadrupole_coupling_size_MHz": 60.7, "highest_NQR_line_MHz": 10.1}, "Mg": {"Vzz_1e21_V_per_m2": 0.97, "asymmetry": 0.51, "isotope": "25Mg", "quadrupole_coupling_size_MHz": 4.66, "highest_NQR_line_MHz": 1.33}, "Zn": {"Vzz_1e21_V_per_m2": 4.34, "asymmetry": 0.98, "isotope": "67Zn", "quadrupole_coupling_size_MHz": 12.8, "highest_NQR_line_MHz": 3.4}, "F1": {"Vzz_1e21_V_per_m2": 6.48, "asymmetry": 0.1}, "F2": {"Vzz_1e21_V_per_m2": -8.24, "asymmetry": 0.12}, "F3": {"Vzz_1e21_V_per_m2": 7.6, "asymmetry": 0.25}}}, "structure": {"cell": {"a": 6.693, "b": 7.032, "c": 6.646}, "sites": [["Sr", "2a", 0, 0, 0], ["Mg", "2d", 0, 0, 0.5], ["Zn", "4l", 0, 0.5, 0.2671], ["F", "4i", 0, 0.3315, 0], ["F", "4j", 0, 0.2967, 0.5], ["F", "8o", 0.2068, 0, 0.2885]], "relaxed_in": "r²SCAN", "starting_structure": "a calculated one from the Alexandria database"}, "ground_state": {"method": "r²SCAN", "program": "dft", "energy_above_hull_meV_per_atom": 78, "magnetic_order": "none"}, "notes_on_the_results": {"notes": ["Where the asymmetry is near 1, Vzz's sign and axis say little."]}, "run_times": {"this_property": ["r²SCAN single point with electric field gradients (12 atoms, 256 k-points): 13 s on 4 vCPUs (AMD EPYC)."]}}